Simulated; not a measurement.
{"formula": "Fe8SiO12", "space_group": "P2_1/m", "property": "electric field gradients and quadrupole couplings", "method": {"name": "r²SCAN+U (U = 2.5 eV on Fe)", "program": "dft", "known_error": "In our tests on 74 crystals, none a known magnet or with a U, 83 quadrupole couplings lay typically 10% from the measured ones, but small ones can be far off, and in four salts with nearly degenerate d orbitals Fe's Mössbauer splittings were mostly 1.6 to 3 times too large."}, "notes": ["The gradients are for atoms at rest. Vzz is the tensor's principal value of largest size. A coupling is the size of eQVzz/h, for the isotope's tabulated quadrupole moment Q (Stone, IAEA, INDC(NDS)-0833, 2021). A site's number counts its element's sites in the structure's order.", "The gradients are those of the magnetic state, whose order, uneven filling of the orbitals or slight distortion can give a site a gradient or an asymmetry that the structure's symmetry forbids. Where it makes a site's atoms differ, the largest is given. An NQR line leaves out the hyperfine field of that order, which would split it.", "The remaining notes are on the crystal's structure and ground state.", "In our tests on oxides, the gap in r²SCAN with a U missed measured ones by 0.5 eV on average, and was about as often too wide as too narrow.", "r²SCAN+U can choose the wrong magnetic order, or give one to a crystal that really has none."], "caution": "The crystal's structure or ground state is in some doubt; see the notes after the results.", "values": {"sites": {"Fe1": {"Vzz_1e21_V_per_m2": 14.3, "asymmetry": 0.66}, "Fe2": {"Vzz_1e21_V_per_m2": 4.95, "asymmetry": 0.14}, "Fe3": {"Vzz_1e21_V_per_m2": 0.77, "asymmetry": 0.68}, "Fe4": {"Vzz_1e21_V_per_m2": 14.7, "asymmetry": 0.27}, "Fe5": {"Vzz_1e21_V_per_m2": 4.45, "asymmetry": 0.45}, "Fe6": {"Vzz_1e21_V_per_m2": 17.0, "asymmetry": 0.3}, "Fe7": {"Vzz_1e21_V_per_m2": 9.15, "asymmetry": 0.2}, "Si": {"Vzz_1e21_V_per_m2": 0.74, "asymmetry": 0.07}, "O1": {"Vzz_1e21_V_per_m2": 6.53, "asymmetry": 0.21, "Vzz_axis": "towards a neighbouring Si", "isotope": "17O", "quadrupole_coupling_size_MHz": 4.04, "highest_NQR_line_MHz": 1.2}, "O2": {"Vzz_1e21_V_per_m2": -6.59, "asymmetry": 0.75, "Vzz_axis": "along b", "isotope": "17O", "quadrupole_coupling_size_MHz": 4.08, "highest_NQR_line_MHz": 1.13}, "O3": {"Vzz_1e21_V_per_m2": 3.28, "asymmetry": 0.28, "Vzz_axis": "towards a neighbouring Fe", "isotope": "17O", "quadrupole_coupling_size_MHz": 2.03, "highest_NQR_line_MHz": 0.599}, "O4": {"Vzz_1e21_V_per_m2": 3.19, "asymmetry": 0.12, "Vzz_axis": "towards a neighbouring Fe", "isotope": "17O", "quadrupole_coupling_size_MHz": 1.97, "highest_NQR_line_MHz": 0.59}, "O5": {"Vzz_1e21_V_per_m2": -3.05, "asymmetry": 0.48, "Vzz_axis": "towards a neighbouring Fe", "isotope": "17O", "quadrupole_coupling_size_MHz": 1.89, "highest_NQR_line_MHz": 0.544}, "O6": {"Vzz_1e21_V_per_m2": 3.64, "asymmetry": 0.28, "Vzz_axis": "towards a neighbouring Fe", "isotope": "17O", "quadrupole_coupling_size_MHz": 2.26, "highest_NQR_line_MHz": 0.667}, "O7": {"Vzz_1e21_V_per_m2": 5.38, "asymmetry": 0.5, "Vzz_axis": "towards a neighbouring Si", "isotope": "17O", "quadrupole_coupling_size_MHz": 3.33, "highest_NQR_line_MHz": 0.956}, "O8": {"Vzz_1e21_V_per_m2": 3.49, "asymmetry": 0.33, "Vzz_axis": "towards a neighbouring Fe", "isotope": "17O", "quadrupole_coupling_size_MHz": 2.16, "highest_NQR_line_MHz": 0.634}, "O9": {"Vzz_1e21_V_per_m2": 2.88, "asymmetry": 0.36, "Vzz_axis": "towards a neighbouring Fe", "isotope": "17O", "quadrupole_coupling_size_MHz": 1.78, "highest_NQR_line_MHz": 0.522}}}, "structure": {"cell": {"a": 8.355, "b": 5.915, "c": 8.999, "beta": 90.26}, "sites": [["Fe", "2a", 0, 0, 0], ["Fe", "2e", 0.1371, 0.25, 0.6783], ["Fe", "2e", 0.3817, 0.25, 0.9898], ["Fe", "2e", 0.7523, 0.25, 0.8363], ["Fe", "2e", 0.7545, 0.25, 0.1625], ["Fe", "2e", 0.7832, 0.25, 0.4985], ["Fe", "4f", 0.4949, 0.0166, 0.3352], ["Si", "2e", 0.1314, 0.25, 0.3295], ["O", "2e", 0.0074, 0.25, 0.1863], ["O", "2e", 0.0273, 0.25, 0.4852], ["O", "2e", 0.5081, 0.25, 0.1667], ["O", "2e", 0.5124, 0.25, 0.8187], ["O", "2e", 0.5291, 0.25, 0.5077], ["O", "2e", 0.9962, 0.25, 0.8406], ["O", "4f", 0.2444, 0.0226, 0.3314], ["O", "4f", 0.2487, 0.5068, 0.9891], ["O", "4f", 0.2618, 0.5119, 0.6744]], "relaxed_in": "r²SCAN+U (U = 2.5 eV on Fe)", "starting_structure": "a calculated one from the Materials Project"}, "ground_state": {"method": "r²SCAN+U", "program": "dft", "energy_above_hull_meV_per_atom": 8, "magnetic_order": "antiferromagnetic"}, "notes_on_the_results": {"notes": ["By Löwdin's projections, O1's p orbital along the axis of Vzz holds 1.65 electrons, and the two across it 1.80 each on average; O2's p orbital along the axis of Vzz holds 1.84 electrons, and the two across it 1.71 each on average; O7's p orbital along the axis of Vzz holds 1.66 electrons, and the two across it 1.80 each on average. These counts move charge from anions to cations, so they compare only between sites with like neighbours, and to about 0.03 electron. In our tests an imbalance of under 0.2 electron followed the gradient poorly.", "The remaining notes are on the crystal's structure and ground state.", "The electrons with a U may settle in several states, and this is the lowest that a search found in this cell."]}, "run_times": {"this_property": ["r²SCAN+U single point with electric field gradients (84 atoms, 60 k-points, spin-polarised): 21 min on 16 vCPUs (Intel Xeon).", "r²SCAN+U single point (84 atoms, 60 k-points, spin-polarised): 17 min on 16 vCPUs (Intel Xeon).", "Together these used 10 vCPU-hours."]}}